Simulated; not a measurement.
{"series": "Capture at the levels of Sn_Ga–v_N in wurtzite GaN", "what_changes": "the charge", "about": "These values are gathered from the members' own records, and the series may have further members that aren't given here. A pair of members is compared in the methods that have both. The methods disagree on it if two put it in opposite orders, each by more than any stated margin, and it's otherwise too close to tell if one is within that margin. Signs are counted likewise. A percentage is null where the mean size is within the margin. Agreement between methods doesn't show that they're right.", "quantities": [{"quantity": "the level above the valence band, in eV", "methods_and_checks": ["DFT, in supercells of 120 to 224 sites, with the screened hybrid HSE06, r²SCAN with 1/ε∞ of exact exchange (DD-r²SCAN), the middle-range hybrid HISS and plain r²SCAN. Each has its own band edges and its own curves, along the line between the two charges' minima. A small v is a vacancy. HSE06's levels passed their lab check, missing 55 measured ones, mostly in Si, Ge and GaN, by 0.13 eV on average (10% of the gap), while HISS's and r²SCAN's failed it. HSE06's differences within a host missed by 0.14 eV, nearly their own mean size, its only three in oxides were about 0.4 eV too shallow, and no gate oxide or silicon nitride was checked."], "members": [{"member": "(+2/+1)", "HSE06": 2.51, "DD-r²SCAN": 2.72, "HISS": 3.0, "r²SCAN": 1.85}, {"member": "(+1/0)", "note": "Its own record has further notes.", "HSE06": 2.57, "DD-r²SCAN": 2.87, "HISS": 3.11, "r²SCAN": 2.01}], "agreement": {"margin": 0.03, "all methods": {"on_each_member's_sign": {"disagree": 0}, "on_each_pair's_order": {"disagree": 0}}, "DD-r²SCAN against HSE06": {"on_each_member's_sign": {"disagree": 0}, "on_each_pair's_order": {"disagree": 0}, "mean_difference": 0.255, "mean_absolute_difference_as_percent_of_the_mean_size": 10.0, "mean_absolute_difference_in_changes_between_members_as_percent_of_their_mean_size": 150.0}, "HISS against HSE06": {"on_each_member's_sign": {"disagree": 0}, "on_each_pair's_order": {"disagree": 0}, "mean_difference": 0.515, "mean_absolute_difference_as_percent_of_the_mean_size": 20.3, "mean_absolute_difference_in_changes_between_members_as_percent_of_their_mean_size": 83.3}, "r²SCAN against HSE06": {"on_each_member's_sign": {"disagree": 0}, "on_each_pair's_order": {"disagree": 0}, "mean_difference": -0.61, "mean_absolute_difference_as_percent_of_the_mean_size": 24.0, "mean_absolute_difference_in_changes_between_members_as_percent_of_their_mean_size": 166.7}}}, {"quantity": "the mean of the two charges' relaxation energies, in eV", "methods_and_checks": ["DFT, in supercells of 120 to 224 sites, with the screened hybrid HSE06, r²SCAN with 1/ε∞ of exact exchange (DD-r²SCAN), the middle-range hybrid HISS and plain r²SCAN. Each has its own band edges and its own curves, along the line between the two charges' minima. A small v is a vacancy. These missed their lab check: 20 in HSE06, mostly in GaN, were too large by 0.17 eV on average (53% of their mean), as an offset and not a factor, though changes within a host were good to 28%."], "members": [{"member": "(+2/+1)", "note": "HSE06's and r²SCAN's rest on an extended curve.", "HSE06": 0.71, "DD-r²SCAN": 0.72, "HISS": 0.75, "r²SCAN": 0.64}, {"member": "(+1/0)", "note": "Its own record has further notes.", "HSE06": 0.73, "DD-r²SCAN": 0.76, "HISS": 0.89, "r²SCAN": 0.66}], "agreement": {"margin": 0.03, "all methods": {"on_each_member's_sign": {"disagree": 0}, "on_each_pair's_order": {"agree": 0, "disagree": 0}}, "DD-r²SCAN against HSE06": {"on_each_member's_sign": {"disagree": 0}, "on_each_pair's_order": {"agree": 0, "disagree": 0}, "mean_difference": 0.02, "mean_absolute_difference_as_percent_of_the_mean_size": 2.8, "mean_absolute_difference_in_changes_between_members_as_percent_of_their_mean_size": null}, "HISS against HSE06": {"on_each_member's_sign": {"disagree": 0}, "on_each_pair's_order": {"agree": 0, "disagree": 0}, "mean_difference": 0.1, "mean_absolute_difference_as_percent_of_the_mean_size": 13.9, "mean_absolute_difference_in_changes_between_members_as_percent_of_their_mean_size": null}, "r²SCAN against HSE06": {"on_each_member's_sign": {"disagree": 0}, "on_each_pair's_order": {"agree": 0, "disagree": 0}, "mean_difference": -0.07, "mean_absolute_difference_as_percent_of_the_mean_size": 9.7, "mean_absolute_difference_in_changes_between_members_as_percent_of_their_mean_size": null}}}, {"quantity": "the classical barrier to capturing an electron, in eV, where the level is in the gap and the curves give one under 2.5", "methods_and_checks": ["DFT, in supercells of 120 to 224 sites, with the screened hybrid HSE06, r²SCAN with 1/ε∞ of exact exchange (DD-r²SCAN), the middle-range hybrid HISS and plain r²SCAN. Each has its own band edges and its own curves, along the line between the two charges' minima. A small v is a vacancy. These missed their lab check: half of 16 in HSE06 were 0.12 to 2.3 eV where the measured activation energy is under 0.09, so a high one doesn't show that the real capture is slow."], "members": [{"member": "(+2/+1)", "note": "HSE06's, DD-r²SCAN's, HISS's and r²SCAN's rest on an extended curve.", "HSE06": 0.0, "DD-r²SCAN": 0.06, "HISS": 0.04, "r²SCAN": 0.0}, {"member": "(+1/0)", "note": "Its own record has further notes. DD-r²SCAN's rests on an extended curve.", "HSE06": 0.0, "DD-r²SCAN": 0.0, "HISS": 0.01, "r²SCAN": 0.04}], "agreement": {"margin": 0.03, "all methods": {"on_each_member's_sign": {"agree": 0, "disagree": 0}, "on_each_pair's_order": {"agree": 0}}, "DD-r²SCAN against HSE06": {"on_each_member's_sign": {"agree": 0, "disagree": 0}, "on_each_pair's_order": {"agree": 0, "disagree": 0}, "mean_difference": 0.03, "mean_absolute_difference_as_percent_of_the_mean_size": null, "mean_absolute_difference_in_changes_between_members_as_percent_of_their_mean_size": null}, "HISS against HSE06": {"on_each_member's_sign": {"agree": 0, "disagree": 0}, "on_each_pair's_order": {"agree": 0, "disagree": 0}, "mean_difference": 0.025, "mean_absolute_difference_as_percent_of_the_mean_size": null, "mean_absolute_difference_in_changes_between_members_as_percent_of_their_mean_size": null}, "r²SCAN against HSE06": {"on_each_member's_sign": {"agree": 0, "disagree": 0}, "on_each_pair's_order": {"agree": 0, "disagree": 0}, "mean_difference": 0.02, "mean_absolute_difference_as_percent_of_the_mean_size": null, "mean_absolute_difference_in_changes_between_members_as_percent_of_their_mean_size": null}}}, {"quantity": "the classical barrier to capturing a hole, in eV, where the level is in the gap and the curves give one under 2.5", "methods_and_checks": ["DFT, in supercells of 120 to 224 sites, with the screened hybrid HSE06, r²SCAN with 1/ε∞ of exact exchange (DD-r²SCAN), the middle-range hybrid HISS and plain r²SCAN. Each has its own band edges and its own curves, along the line between the two charges' minima. A small v is a vacancy. These missed their lab check: half of 16 in HSE06 were 0.12 to 2.3 eV where the measured activation energy is under 0.09, so a high one doesn't show that the real capture is slow."], "members": [{"member": "(+2/+1)"}, {"member": "(+1/0)", "note": "Its own record has further notes."}]}]}